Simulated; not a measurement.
{"reaction": "[Rh(H₂O)₆]³⁺ + C₃H₂O₄²⁻ ⇌ [Rh(C₃H₂O₄)(H₂O)₄]⁺ + 2 H₂O", "what": "Binding of C₃H₂O₄²⁻, to give Rh(III) with 1 × malonate, at a net charge of +1", "ligand": {"name": "malonate", "as_a_neutral_molecule": "C₃H₄O₄", "SMILES_without_its_movable_protons,_and_with_its_donors_numbered": "[O-:1]C(=[O:2])CC([O-:3])=[O:4]"}, "about": "An equilibrium in water at 25 °C and infinite dilution, of the sort that decides what wet etches, cleans and polishes dissolve and keep in solution. A complex here has one central atom, and is given in its lowest form found, with whatever number of bound waters that has. Ions and ligands are crossed to fill series, so many of these species would really precipitate, polymerise or react further, or form too slowly to be seen, and none of that is considered.", "series": ["Binding of C₃H₂O₄²⁻, to give M(III) with 1 × malonate, at a net charge of +1", "Binding of L, with a charge of −2, to give Rh(III) with 1 × L, at a net charge of +1", "Binding of C₃H₂O₄²⁻, to give Rh(III) with n × malonate, at a net charge of +3 − 2n"], "method": {"solvent": "There are two models of the water, both inside a continuum. The fuller one gives each solute 12 explicit outer waters, beyond any that are bound to its centre. The other has no outer waters. The continuum has no hydrogen bonds, and hydrates small or highly charged ions too weakly, so without outer waters a reaction that neutralises charge is often too favourable by many powers of ten.", "structures": "The learned potential OrbMol-v2, with a cheap continuum and corrections from DFT, searched the number of bound waters, the donors, the protons' places, the shape and the conformation. The lowest forms were then relaxed in B3LYP-D4 by PySCF, in C-PCM water with SMD's radii, with def2-SVP on H to F, def2-TZVP on heavier atoms (less the main groups' f functions), and diffuse functions on N, chalcogens and halogens. They were ranked by their free energy in ωB97M-V, the main method, less 8 kJ/mol for each bound water, which is our estimate of its gain from outer waters. The lowest was given outer waters, as were any close second and any likely form with one or two more bound waters, which may last only among outer ones. The lowest of those was then taken, by that method and the potential's vibrations, or by DFT's own where those were in doubt. It's used in every method. The model with no outer waters uses the form from which that cluster was begun, which needn't be its own lowest. Except under its clusters, a species is described below as it is with no outer waters.", "outer_waters": "The learned potential searched about 250 arrangements of the outer waters on that form, and B3LYP-D4 relaxed the whole of the likeliest cluster in which the solute keeps its protons and ligands. Its vibrations are from one-sided differences of DFT's forces, less the potential's estimate of their anharmonic error. A solute X has the chemical potential of X(H₂O)₁₂, less that of (H₂O)₁₂ at a twelfth of the liquid's concentration. One minimum so stands for the liquid's many arrangements. Bound waters may come off as it relaxes, which leaves more than 12 outer ones, and those further ones are subtracted at water's own chemical potential. The solute's conformation isn't searched again among the waters, so it may keep an inner hydrogen bond that they would really open. A free ligand, or an ion with only water's ligands, usually has the mean of two or three independent searches. Any CCSD(T) value with outer waters is ωB97M-V's, plus what CCSD(T) changes in the reaction without them, in which each proton is for this counted as H₃O⁺ less H₂O. There is none if a species has another form among the waters.", "free_energies": "All methods share the terms for nuclear motion: a rigid rotor with B3LYP-D4's unscaled harmonic vibrations, from differences of its forces, with Grimme's free-rotor entropy for modes under about 100 cm⁻¹. Small imaginary wavenumbers, which waters' nearly free turns often give, count as real. The terms include the spin's multiplicity and the symmetry number, which for a complex and its clusters is that of its donors on the nearest ideal polyhedron, halved if it's chiral and its ligand isn't. A linear complex has the whole molecule's, if that is larger. Other forms, conformers and orbital degeneracy aren't counted. Solutes are at 1 mol/L, and water is the pure liquid.", "energies": "Final energies are single points by PySCF, in the def2-TZVPD basis with density fitting, in SMD's continuum of water at 25 °C, with SMD18's radii for Br and I and at least 2 Å for each metal. Elements past Kr have def2's scalar-relativistic core potentials, and there is no other relativity, no spin–orbit coupling and no counterpoise correction. The second continuum is C-PCM, with 1.2 times the van der Waals radii (1.32 Å for H, and at least 2.4 Å for metals) and no surface tensions. The values in a vacuum are on the same structures. There most ions with two or more negative charges don't bind their last electrons, which only the basis holds in. CCSD(T) is a composite estimate of its basis limit in a vacuum, with ωB97M-V's solvation energy added: Hartree–Fock in quadruple zeta, MP2's correlation extrapolated from triple and quadruple zeta (both by PySCF), and Psi4's DLPNO-CCSD(T) less its local MP2 in triple zeta, with its normal cut-offs, but for a tight one on pairs and looser ones on triples. The bases are jun-cc-pV(n+d)Z for H, B to F and Al to Cl, cc-pwCVnZ for the d block, and aug-cc-pwCVnZ less its highest diffuse shell for the heavier p block, with core potentials from Cu on. The d block's outer cores and the heavier p block's d shells are correlated, and other cores are frozen. On 14 small reactions of ours, the local approximation was 0.014 eV (0.6% of their mean size) from canonical CCSD(T) on average, and at most 0.04 eV (3%), and bound every complex a little too weakly.", "water": "With outer waters, a water molecule's chemical potential is the step from (H₂O)₁₂ to (H₂O)₁₃, by the means of about 16 searches of each. Without them, it's that of one molecule in the continuum, at 55.34 mol/L.", "properties": "Charges, spins and Wiberg's bond orders are of ωB97M-V's orbitals in SMD, in intrinsic atomic orbitals that are built on the free atoms' Hartree–Fock orbitals. The frontier levels are that calculation's too, where the lowest empty one is often a diffuse state, and the dipole is about the centre of mass.", "tests": "Of 464 species that were searched again with twice the starts, 13 came out over 14 kJ/mol lower with outer waters, which is 2.5 powers of ten in a constant, and 13 as much higher. The largest fall was 25 kJ/mol. Of 925 searches of outer waters on ions that had several, 1 ended over 25 kJ/mol above their middle one, or the lower of two. Such a stray is left out, but wouldn't be noticed in a complex with a ligand, which nearly always has only one. In 189 reactions with no outer waters, ωB97M-V/def2-QZVPPD was 2.9 kJ/mol from the main method on average (4.2% of their free energies' mean size). In 189 reactions with no outer waters, ωB97M-V by Psi4 was 0.9 kJ/mol from the main method on average (1.3% of their free energies' mean size).", "runs": "The runs below include those on rival forms, whose warnings needn't apply to the forms that are used."}, "results": [{"model": "with 12 outer waters", "equation": "[Rh(H₂O)₆]³⁺ + C₃H₂O₄²⁻ ⇌ [Rh(C₃H₂O₄)(H₂O)₄]⁺ + 2 H₂O", "known_error": "Against 553 binding constants that were measured, or follow from measured constants, ωB97M-V's values with 12 outer waters were 2.5 powers of ten off on average (50% of their mean size), with a mean error of +1.8. The other methods' average misses were: PBE0-D3(BJ) 3.3, r²SCAN-D4 2.9, CCSD(T) 2.5 (on 131). Between like-charged cases that differ only in the ion or the ligand, the 2741 changes were off by 67% of their measured mean size, and 92% of the 1754 of a power of ten or more had the right sign. Within one oxidation state, the 2708 changes were off by 67% of their measured mean size, and 92% of the 1736 of a power of ten or more had the right sign. The check of ωB97M-V, whose marks were 2 powers of ten, 50% and 85%, was missed. For the 172 with a ligand that we class, like this one, as binding by two donors, the mean error was +2.3, with a standard deviation of 1.8. For the 22 with this case's charges, the mean error was +1.6, with a standard deviation of 1.7. For the 6 with this ligand, the mean error was +1.2, with a standard deviation of 2.1. Too few have this ion to give an error for those.", "scatter": "Independent searches of one solute's outer waters scatter by about 6 kJ/mol, which here is a standard deviation of about 1.3 in the value.", "log₁₀ K of binding": {"ωB97M-V": 14.7, "PBE0-D3(BJ)": 16.1, "r²SCAN-D4": 16.3, "CCSD(T)": 19.4}, "agreement": "The 4 methods agree in sign, and span 4.7, or 32% of ωB97M-V's value. They share the structures and the model of the water, whose errors aren't in that spread."}, {"model": "with no outer waters", "equation": "[Rh(H₂O)₆]³⁺ + C₃H₂O₄²⁻ ⇌ [Rh(C₃H₂O₄)(H₂O)₄]⁺ + 2 H₂O", "known_error": "Against 553 binding constants that were measured, or follow from measured constants, ωB97M-V's values with no outer waters were 9.3 powers of ten off on average (185% of their mean size), with a mean error of +9.3. The other methods' average misses were: PBE0-D3(BJ) 10.0, r²SCAN-D4 10.1, LC-ωPBE-D3(BJ) 10.4, CCSD(T) 9.1 (on 188). Between like-charged cases that differ only in the ion or the ligand, the 2741 changes were off by 121% of their measured mean size, and 93% of the 1754 of a power of ten or more had the right sign. Within one oxidation state, the 2708 changes were off by 120% of their measured mean size, and 93% of the 1736 of a power of ten or more had the right sign. The check of ωB97M-V, whose marks were 2 powers of ten, 50% and 85%, was missed. For the 172 with a ligand that we class, like this one, as binding by two donors, the mean error was +9.8, with a standard deviation of 4.6. For the 22 with this case's charges, the mean error was +14.4, with a standard deviation of 6.3. For the 6 with this ligand, the mean error was +11.8, with a standard deviation of 3.9. Too few have this ion to give an error for those.", "log₁₀ K of binding": {"ωB97M-V": 28.2, "PBE0-D3(BJ)": 29.5, "r²SCAN-D4": 30.8, "LC-ωPBE-D3(BJ)": 28.7, "CCSD(T)": 32.9}, "agreement": "The 5 methods agree in sign, and span 4.7, or 17% of ωB97M-V's value. They share the structures and the model of the water, whose errors aren't in that spread.", "in_another_continuum": {"ωB97M-V in C-PCM": 43.1}}], "free_energy's_parts_kJ_per_mol": {"ωB97M-V energy in a vacuum": -2521.9, "ωB97M-V SMD solvation": 2378.0, "B3LYP-D4 nuclear motion, with spin and symmetry": -17.1, "total with no outer waters": -161.0, "ωB97M-V change to the model with outer waters": 76.8, "total with 12 outer waters": -84.2}, "species": [{"species": "[Rh(H₂O)₆]³⁺", "spin": "singlet", "spins_tried": ["singlet"], "coordination_number": 6, "shape": "octahedral", "bonds_to_the_centre": [{"donor": "H₂O", "B3LYP-D4_lengths_Å": [2.039, 2.039, 2.04, 2.04, 2.041, 2.042], "ωB97M-V_bond_orders": [0.37, 0.37, 0.37, 0.37, 0.37, 0.37]}], "ωB97M-V_charges_e": {"Rh": 1.47, "H₂O, on average": 0.26}, "most_positive_proton": {"on": "O", "ωB97M-V_charge_e": 0.458, "B3LYP-D4_bond_length_Å": 0.976}, "ωB97M-V_levels_eV": {"highest filled": -11.937, "lowest empty": -0.807}, "ωB97M-V_dipole_D": 5.54, "ωB97M-V_SMD_solvation_energy_kJ_per_mol": -2022.3, "CCSD_T1_diagnostic": 0.0169, "B3LYP-D4_zero_point_energy_kJ_per_mol": 412.5, "symmetry_number": 24, "searched": {"relaxations by the learned potential": 264, "constitutions ranked by DFT": 4, "forms that DFT began to relax": 5}, "its_clusters_with_outer_waters": [{"hydrogen_bonds_given_to_the_outer_waters": 12, "hydrogen_bonds_taken_from_them": 3, "ωB97M-V_charge_on_them_e": 1.0, "B3LYP-D4_bonds_to_the_centre_Å": {"H₂O": [2.039, 2.041, 2.051, 2.056, 2.058, 2.059]}, "ωB97M-V_chemical_potential_less_that_with_no_outer_waters_kJ_per_mol": -100.4}, {"hydrogen_bonds_given_to_the_outer_waters": 12, "hydrogen_bonds_taken_from_them": 4, "ωB97M-V_charge_on_them_e": 0.99, "B3LYP-D4_bonds_to_the_centre_Å": {"H₂O": [2.039, 2.042, 2.045, 2.051, 2.061, 2.067]}, "ωB97M-V_chemical_potential_less_that_with_no_outer_waters_kJ_per_mol": -102.0}, {"hydrogen_bonds_given_to_the_outer_waters": 12, "hydrogen_bonds_taken_from_them": 3, "ωB97M-V_charge_on_them_e": 1.0, "B3LYP-D4_bonds_to_the_centre_Å": {"H₂O": [2.043, 2.046, 2.048, 2.051, 2.059, 2.06]}, "ωB97M-V_chemical_potential_less_that_with_no_outer_waters_kJ_per_mol": -105.0}]}, {"species": "C₃H₂O₄²⁻", "spin": "singlet", "ωB97M-V_most_negative_donor's_charge_e": -0.79, "ωB97M-V_levels_eV": {"highest filled": -9.178, "lowest empty": 1.145}, "ωB97M-V_dipole_D": 4.65, "ωB97M-V_SMD_solvation_energy_kJ_per_mol": -908.0, "CCSD_T1_diagnostic": 0.0183, "B3LYP-D4_zero_point_energy_kJ_per_mol": 134.9, "symmetry_number": 1, "searched": {"relaxations by the learned potential": 176, "constitutions ranked by DFT": 1, "forms that DFT began to relax": 2}, "its_clusters_with_outer_waters": [{"hydrogen_bonds_given_to_the_outer_waters": 0, "hydrogen_bonds_taken_from_them": 9, "ωB97M-V_charge_on_them_e": -0.65, "ωB97M-V_chemical_potential_less_that_with_no_outer_waters_kJ_per_mol": -29.5}, {"hydrogen_bonds_given_to_the_outer_waters": 0, "hydrogen_bonds_taken_from_them": 9, "ωB97M-V_charge_on_them_e": -0.65, "ωB97M-V_chemical_potential_less_that_with_no_outer_waters_kJ_per_mol": -34.2}, {"hydrogen_bonds_given_to_the_outer_waters": 0, "hydrogen_bonds_taken_from_them": 9, "ωB97M-V_charge_on_them_e": -0.63, "ωB97M-V_chemical_potential_less_that_with_no_outer_waters_kJ_per_mol": -34.3}]}, {"species": "[Rh(C₃H₂O₄)(H₂O)₄]⁺", "spin": "singlet", "spins_tried": ["singlet"], "coordination_number": 6, "shape": "octahedral", "opposite_each_other": ["H₂O and H₂O", "H₂O and carboxyl O of C₃H₂O₄", "H₂O and carboxyl O of C₃H₂O₄"], "bonds_to_the_centre": [{"donor": "carboxyl O of C₃H₂O₄", "B3LYP-D4_lengths_Å": [1.982, 1.983], "ωB97M-V_bond_orders": [0.48, 0.48]}, {"donor": "H₂O", "B3LYP-D4_lengths_Å": [2.05, 2.053, 2.092, 2.093], "ωB97M-V_bond_orders": [0.35, 0.35, 0.29, 0.29]}], "ωB97M-V_charges_e": {"Rh": 1.39, "C₃H₂O₄": -1.26, "H₂O, on average": 0.22}, "most_positive_proton": {"on": "O", "ωB97M-V_charge_e": 0.451, "B3LYP-D4_bond_length_Å": 0.975}, "ωB97M-V_levels_eV": {"highest filled": -10.273, "lowest empty": -0.184}, "ωB97M-V_dipole_D": 20.19, "ωB97M-V_SMD_solvation_energy_kJ_per_mol": -490.6, "CCSD_T1_diagnostic": 0.021, "B3LYP-D4_zero_point_energy_kJ_per_mol": 418.5, "symmetry_number": 2, "searched": {"relaxations by the learned potential": 220, "constitutions ranked by DFT": 18, "forms that DFT began to relax": 7}, "other_forms": [{"form": "[Rh(C₃H₃O₄)(OH)(H₂O)₄]⁺", "spin": "singlet", "shape": "octahedral", "donors": {"carboxyl O of C₃H₃O₄": 1, "H₂O": 4, "OH": 1}, "the_ligands'_movable_protons_are_on": {"carboxyl O": 1}, "free_energy_above_it_with_no_outer_waters_kJ_per_mol": {"ωB97M-V": 23.2, "PBE0-D3(BJ)": 24.2, "r²SCAN-D4": 22.5, "LC-ωPBE-D3(BJ)": 29.5}}], "B3LYP-D4_harmonic_wavenumbers_cm⁻¹": "58 68 78 101 113 134 145 152 156 166 179 205 217 249 263 285 349 367 411 416 451 460 475 479 581 637 639 644 671 687 753 770 800 813 830 851 950 969 985 1174 1309 1320 1386 1413 1594 1596 1601 1612 1650 1673 3056 3168 3687 3693 3702 3706 3757 3762 3773 3776", "B3LYP-D4_atoms_Å": "Rh 0.000 0.000 0.000; O 1.670 1.069 -0.006; C 1.904 2.067 0.800; O 3.005 2.620 0.802; C 0.785 2.580 1.693; C -0.037 1.562 2.469; O -0.479 0.500 1.858; O -0.318 1.764 3.651; H 0.077 3.115 1.034; H 1.198 3.311 2.395; O -1.120 1.533 -0.780; O 0.498 -0.684 -1.914; O 1.049 -1.576 0.788; O -1.726 -1.181 -0.088; H 0.943 -1.620 1.757; H -1.531 -2.135 -0.103; H -0.229 -0.591 -2.556; H -1.656 1.243 -1.541; H 2.008 -1.498 0.632; H -2.302 -1.044 0.686; H 1.249 -0.194 -2.295; H -0.577 2.275 -1.105", "its_clusters_with_outer_waters": [{"hydrogen_bonds_given_to_the_outer_waters": 8, "hydrogen_bonds_taken_from_them": 5, "ωB97M-V_charge_on_them_e": 0.52, "B3LYP-D4_bonds_to_the_centre_Å": {"carboxyl O of C₃H₂O₄": [1.991, 2.005], "H₂O": [2.042, 2.051, 2.072, 2.076]}, "ωB97M-V_chemical_potential_less_that_with_no_outer_waters_kJ_per_mol": -76.3}], "the_first_cluster's_B3LYP-D4_atoms_Å": "Rh 0.000 0.000 0.000; O 1.935 0.514 0.096; C 2.495 1.134 1.081; O 3.728 1.272 1.113; C 1.642 1.755 2.174; C 0.504 0.926 2.744; O -0.260 0.255 1.957; O 0.286 0.937 3.969; H 1.175 2.651 1.728; H 2.291 2.089 2.991; O -0.503 1.958 -0.287; O 0.244 -0.414 -2.019; O 0.510 -1.956 0.347; O -1.991 -0.541 -0.191; H 0.312 -2.239 1.292; H -2.050 -1.506 -0.437; H -0.611 -0.223 -2.495; H -1.353 2.186 0.200; H 1.480 -2.151 0.156; H -2.502 -0.418 0.667; H 0.914 0.223 -2.395; H -0.595 2.233 -1.240; O -3.287 -0.052 2.042; H -4.230 -0.333 2.122; H -2.813 -0.389 2.839; O -2.147 0.365 -2.960; H -1.795 1.277 -3.022; H -2.468 0.282 -2.043; O -1.740 -3.124 -0.833; H -0.804 -2.994 -0.574; H -1.721 -3.265 -1.793; O -0.500 2.646 -2.882; H -0.548 3.591 -3.091; H 0.435 2.380 -3.023; O 3.009 -2.580 -0.189; H 3.037 -3.164 -0.962; H 3.646 -1.850 -0.390; O -2.629 2.478 1.177; H -3.394 2.842 0.706; H -2.934 1.610 1.539; O 4.774 -0.511 -0.688; H 4.465 0.186 -0.053; H 5.689 -0.710 -0.438; O -1.715 -0.971 4.143; H -1.040 -0.251 4.222; H -2.028 -1.152 5.042; O -5.918 -0.811 2.248; H -6.131 -1.587 1.706; H -6.529 -0.123 1.939; O -0.093 -2.781 2.781; H -0.527 -3.647 2.748; H -0.714 -2.195 3.277; O 2.026 1.474 -2.639; H 2.192 1.515 -1.679; H 2.859 1.082 -3.007; O 4.385 0.293 -3.304; H 4.576 -0.029 -2.389; H 4.277 -0.511 -3.836"}], "run_times": ["a search by a learned potential (OrbMol-v2, with a cheap continuum), with single points by B3LYP-D4 in C-PCM water in PySCF, 3 runs (3 to 19 atoms): 18 to 146 s each on 8 vCPUs (AMD EPYC).", "relaxation of the likeliest forms by B3LYP-D4 in C-PCM water, in PySCF, 2 runs (19 to 25 atoms): 352 to 1,220 s each on 8 vCPUs (AMD EPYC).", "a search by a learned potential (OrbMol-v2, with a cheap continuum), with single points and forces by B3LYP-D4 in C-PCM water in PySCF (19 atoms): 122 s on 8 vCPUs (AMD EPYC).", "relaxation of the likeliest forms by B3LYP-D4 in C-PCM water, in PySCF, 2 runs (3 to 9 atoms): 17 to 71 s each on 4 vCPUs (AMD EPYC).", "vibrations by B3LYP-D4 in C-PCM water, in PySCF, 2 runs (3 to 9 atoms): 5 to 139 s each on 4 vCPUs (AMD EPYC).", "def2-TZVPD single points in PySCF, in four functionals in SMD water, and in ωB97M-V also in C-PCM and a vacuum, 11 runs (3 to 25 atoms): 11 to 1,570 s each on 4 vCPUs (AMD EPYC, Intel Xeon).", "vibrations by B3LYP-D4 in C-PCM water, in PySCF, 3 runs (19 to 25 atoms): 204 to 1,089 s each on 16 vCPUs (AMD EPYC, Intel Xeon).", "a search of outer waters by a learned potential (OrbMol-v2, with a cheap continuum), 7 runs (45 to 58 atoms): 498 to 1,077 s each on 32 vCPUs (AMD EPYC, Intel Xeon).", "relaxation with outer waters by B3LYP-D4 in C-PCM water, in PySCF, 7 runs (45 to 58 atoms): 712 to 1,092 s each on 16 vCPUs (AMD EPYC, Intel Xeon).", "vibrations with outer waters by B3LYP-D4 in C-PCM water, in PySCF, 12 runs (45 to 58 atoms): 1,426 to 3,222 s each on 32 vCPUs (AMD EPYC, Intel Xeon).", "def2-TZVPD single points in PySCF, in three functionals in SMD water, 6 runs (45 to 55 atoms): 601 to 1,508 s each on 16 vCPUs (AMD EPYC).", "a search by a learned potential (OrbMol-v2, with a cheap continuum), with single points and forces by B3LYP-D4 in C-PCM water in PySCF (25 atoms): 583 s on 16 vCPUs (AMD EPYC).", "def2-TZVPD single points in PySCF, in three functionals in SMD water (58 atoms): 1,079 s on 32 vCPUs (AMD EPYC)."]}